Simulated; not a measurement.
{"formula": "YWN3", "space_group": "Pmc2_1", "property": "elastic stiffness", "method": {"name": "r²SCAN, from the stresses under strains of about 1% with the atoms relaxed, at 0 K", "program": "dft", "known_error": "In our tests of r²SCAN on semiconductors and insulators without moments, the bulk modulus was typically 6% from the measured one (167 crystals), and the shear modulus 4%, mostly too high (57)."}, "notes": ["The constants are the independent ones, in Voigt's notation, with x along a and y in the plane of a and b.", "The first three moduli are a polycrystal's, as Hill's means of Reuss's and Voigt's bounds, and they give the sound speeds and the Debye temperature. The hydrostatic bulk modulus is a single crystal's, in the limit of zero pressure. The minimum conductivity is Cahill's estimate of what vibrations alone would carry in the same solid fully disordered, at high temperature, and isn't the crystal's.", "An elastically stable crystal can still have unstable vibrations.", "The values leave out spin–orbit coupling.", "The remaining notes are on the crystal's structure and ground state.", "The gap in r²SCAN is typically 20 to 30% too narrow, by our tests.", "With spin–orbit coupling a gap in r²SCAN is usually too narrow, so it needn't be nearer the real one than the gap without."], "caution": "The crystal's structure or ground state is in some doubt; see the notes after the results.", "structure": {"cell": {"a": 3.576, "b": 5.96, "c": 6.075}, "sites": [["Y", "2a", 0, 0.1538, 0], ["W", "2b", 0.5, 0.3088, 0.4706], ["N", "2a", 0, 0.2293, 0.373], ["N", "2b", 0.5, 0.1043, 0.7016], ["N", "2b", 0.5, 0.4162, 0.0949]], "relaxed_in": "r²SCAN", "starting_structure": "a calculated one from the Materials Project"}, "values": {"bulk_modulus_GPa": 163, "shear_modulus_GPa": 80.3, "young_modulus_GPa": 207, "poisson_ratio": 0.29, "elastically_stable": true, "elastic_constants_GPa": {"C11": 343, "C12": 181, "C13": 130, "C22": 270, "C23": 71.1, "C33": 202, "C44": 74.0, "C55": 91.3, "C66": 108}, "density_g_per_cm3": 8.07, "hydrostatic_bulk_modulus_GPa": 150, "bulk_modulus_bounds_GPa": [150, 176], "shear_modulus_bounds_GPa": [77.2, 83.4], "universal_anisotropy_index": 0.57, "bulk_over_shear_modulus": 2.03, "young_moduli_along_x_y_z_GPa": [184, 174, 153], "linear_compressibilities_along_x_y_z_per_TPa": [-0.01, 2.65, 4.03], "longitudinal_sound_speed_km_per_s": 5.78, "transverse_sound_speed_km_per_s": 3.15, "mean_sound_speed_km_per_s": 3.52, "debye_temperature_K": 446, "minimum_lattice_thermal_conductivity_W_per_m_K": 1.2}, "ground_state": {"method": "r²SCAN", "program": "dft", "energy_above_hull_meV_per_atom": 37, "magnetic_order": "none"}, "notes_on_the_results": {"notes": ["The remaining notes are on the crystal's structure and ground state.", "The crystal lies 37 meV per atom above another structure of this formula, one from our own calculations in space group Pnma."]}, "run_times": {"this_property": ["r²SCAN relaxation in a fixed cell for the elastic constants, 6 runs (10 atoms, 144 k-points): from 9 s (5 steps) to 16 s (6 steps) on 16 vCPUs, summing to 86 s.", "r²SCAN relaxation in a fixed cell for the elastic constants (10 atoms, 144 k-points, 4 steps): 22 s on 4 vCPUs (AMD EPYC).", "Together these used 24 vCPU-minutes."]}}